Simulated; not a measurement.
{"formula": "Mn2FeSnO6", "space_group": "P1", "property": "orbital make-up of the electronic states", "method": {"name": "r²SCAN+U (U = 1.7 eV on Mn and 2.5 eV on Fe), with Löwdin's projections of the states", "program": "our DFT code", "known_error": "In our tests on eleven compounds of Cr to Ni, VASP's U, which acts on other orbitals than our DFT code's, gave the d states 1 to 9 points more of the valence edge, in one made the lowest empty state another band's, and moved the d states' centre up by up to 0.4 eV and the anion's p down by up to 0.6 in the five where those were compared, while another choice of orbitals often changes a share by 10 to 60% of itself."}, "notes": ["Our DFT code projects the states on free atoms' orbitals, made orthogonal by Löwdin's method, and our own script averages over energy, so counts and shares are approximate.", "A shell's centre is the mean energy of the middle 80% of its filled states, over all its element's atoms, and its marks are the means around their 10% and 90% points. Its count includes its share of the bonds, so a formally empty shell has one too.", "What a shell has below the lowest energy that is counted, as in the 2s bands of N, O and F, is left out, so its count can be short.", "Energies are from the valence-band top, and states are counted down to −12 eV, or −17 for Sn 5s. A shell may have gaps between its marks, so its centre is a mean and needn't be a level. Weight in a distant band can pull a mark far out, and the centre too.", "The U lowers the filled states of the shell that it acts on and raises the empty ones, so these figures depend on its size.", "The shares of the highest filled and the lowest empty state are means over any states that are degenerate with them. Those within 0.3 eV can differ, since a flatter band nearby can outweigh that state.", "The rest of the states lies in shells that aren't named, such as most elements' outer s, or in no orbital, as between the atoms. Most metals' empty p shells aren't projected on, so their neighbours' counts and shares take in part of that weight.", "These states are calculated without spin–orbit coupling, which would split Sn 5p.", "The remaining notes are on the crystal's structure and ground state.", "In our tests on oxides, the gap in r²SCAN with a U missed measured ones by 0.5 eV on average, and was about as often too wide as too narrow.", "r²SCAN+U can choose the wrong magnetic order, or give one to a crystal that really has none."], "caution": "The crystal's structure or ground state is in some doubt; see the notes after the results.", "values": {"filled_shells": {"Mn 3d": {"electrons_per_atom": 5.0, "centre_eV": -3.64, "lower_mark_eV": -6.2, "upper_mark_eV": -1.1}, "Fe 3d": {"electrons_per_atom": 5.7, "centre_eV": -6.86, "lower_mark_eV": -8.1, "upper_mark_eV": -2.9}, "Sn 5s": {"electrons_per_atom": 0.6, "centre_eV": -8.09, "lower_mark_eV": -8.9, "upper_mark_eV": -4.6}, "Sn 5p": {"electrons_per_atom": 0.9, "centre_eV": -5.7, "lower_mark_eV": -7.4, "upper_mark_eV": -3.3}, "O 2p": {"electrons_per_atom": 5.1, "centre_eV": -4.22, "lower_mark_eV": -6.9, "upper_mark_eV": -2.1}}, "shares_within_0.3_eV_of_the_valence_band_top_percent": {"O 2p": 48, "Mn 3d": 44, "Fe 3d": 4, "the rest": 3}, "shares_within_0.3_eV_of_the_conduction_band_bottom_percent": {"Mn 3d": 44, "O 2p": 33, "Fe 3d": 16, "Sn 5s": 1, "Sn 5p": 1, "the rest": 5}, "shares_of_the_highest_filled_state_percent": {"O 2p": 50, "Mn 3d": 41, "Fe 3d": 7, "the rest": 2}, "shares_of_the_lowest_empty_state_percent": {"Mn 3d": 50, "O 2p": 35, "Fe 3d": 6, "Sn 5p": 1, "Sn 5s": 1, "the rest": 7}, "other_spins_edge_below_the_valence_band_top_eV": 1.46, "other_spins_edge_above_the_conduction_band_bottom_eV": 1.34, "top_and_bottom_have_opposite_spins": false}, "structure": {"cell": {"a": 5.2, "b": 5.17, "c": 5.504, "alpha": 89.78, "beta": 117.76, "gamma": 118.32}, "sites": [["Mn", "1a", 0, 0, 0], ["Mn", "1a", -0.017, 0.4958, 0.4709], ["Fe", "1a", 0.5619, 0.7878, 0.3562], ["Sn", "1a", 0.569, 0.2875, 0.8526], ["O", "1a", 0.0875, 0.41, 0.1849], ["O", "1a", 0.0888, 0.2127, 0.6635], ["O", "1a", 0.4743, 0.0664, 0.1502], ["O", "1a", 0.4886, 0.9038, 0.6608], ["O", "1a", 0.7816, 0.5822, 0.6595], ["O", "1a", 0.7654, 0.6746, 0.1784]], "relaxed_in": "r²SCAN+U (U = 1.7 eV on Mn and 2.5 eV on Fe)", "starting_structure": "a calculated one from the Alexandria database"}, "ground_state": {"method": "r²SCAN+U", "program": "our DFT code", "energy_above_hull_meV_per_atom": 73, "magnetic_order": "ferrimagnetic"}, "notes_on_the_results": {"notes": ["The remaining notes are on the crystal's structure and ground state.", "The electrons with a U may settle in several states, and this is the lowest that a search found in this cell."]}, "run_times": {"this_property": ["Our DFT code, r²SCAN+U single point with density of states (10 atoms, 336 k-points, 2,184-point k-mesh for the density of states, spin-polarised): 2.3 min on 16 vCPUs (AMD EPYC)."]}}